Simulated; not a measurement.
{"formula": "Ba4SeS3", "space_group": "P2/m", "property": "orbital make-up of the electronic states", "method": {"name": "r²SCAN+rVV10, with Löwdin's projections of the states", "program": "our DFT code", "known_error": "In our tests on 61 crystals, our DFT code and VASP agreed within 0.05 eV on a centre and 1 point on a share nine times in ten, but another choice of orbitals often changes a share by 10 to 60% of itself, and typically moves a centre by 0.1 eV, or by 0.3 for an early metal's d and 0.7 for a metal's p."}, "notes": ["Our DFT code projects the states on free atoms' orbitals, made orthogonal by Löwdin's method, and our own script averages over energy, so counts and shares are approximate.", "A shell's centre is the mean energy of the middle 80% of its filled states, over all its element's atoms, and its marks are the means around their 10% and 90% points. Its count includes its share of the bonds, so a formally empty shell has one too.", "Energies are from the valence-band top, and states are counted down to −17 eV. A shell may have gaps between its marks, so its centre is a mean and needn't be a level. Weight in a distant band can pull a mark far out, and the centre too.", "The shares of the highest filled and the lowest empty state are means over any states that are degenerate with them. Those within 0.3 eV can differ, since a flatter band nearby can outweigh that state.", "The rest of the states lies in shells that aren't named, such as most elements' outer s, or in no orbital, as between the atoms. Most metals' empty p shells aren't projected on, so their neighbours' counts and shares take in part of that weight.", "The empty d shell of Ba is projected on for the shares, and not for the counts.", "The d shell of Ba is wide enough to take in part of the neighbours' states, so its weight in the filled states can be too high.", "These states are calculated without spin–orbit coupling, which would split Ba 5p and Se 4p.", "The remaining notes are on the crystal's structure and ground state.", "The gap in r²SCAN+rVV10 is typically 20 to 30% too narrow, by our tests."], "caution": "The crystal's structure or ground state is in some doubt; see the notes after the results.", "values": {"filled_shells": {"Ba 5p": {"electrons_per_atom": 6.0, "centre_eV": -12.21, "lower_mark_eV": -12.9, "upper_mark_eV": -11.1}, "Se 4p": {"electrons_per_atom": 5.4, "centre_eV": -1.14, "lower_mark_eV": -2.0, "upper_mark_eV": -0.6}, "S 3p": {"electrons_per_atom": 5.5, "centre_eV": -1.3, "lower_mark_eV": -2.0, "upper_mark_eV": -0.7}}, "shares_within_0.3_eV_of_the_valence_band_top_percent": {"S 3p": 51, "Se 4p": 40, "Ba 5d": 6, "the rest": 3}, "shares_within_0.3_eV_of_the_conduction_band_bottom_percent": {"Ba 5d": 89, "S 3p": 1, "Se 4p": 1, "the rest": 9}, "shares_of_the_highest_filled_state_percent": {"S 3p": 57, "Se 4p": 38, "the rest": 4}, "shares_of_the_lowest_empty_state_percent": {"Ba 5d": 91, "the rest": 9}}, "structure": {"cell": {"a": 7.65, "b": 4.412, "c": 7.815, "beta": 90.03}, "sites": [["Ba", "2m", 0.3375, 0, 0.2501], ["Ba", "2n", 0.1704, 0.5, 0.7427], ["Se", "1a", 0, 0, 0], ["S", "1c", 0, 0, 0.5], ["S", "1e", 0.5, 0.5, 0], ["S", "1h", 0.5, 0.5, 0.5]], "relaxed_in": "r²SCAN+rVV10", "starting_structure": "a calculated one from the Open Quantum Materials Database"}, "ground_state": {"method": "r²SCAN+rVV10", "program": "our DFT code", "energy_above_hull_meV_per_atom": 71, "magnetic_order": "none"}, "notes_on_the_results": {"notes": ["The highest energy at which Ba 5p holds most of the states is −11.97 eV, and the next band begins 0.60 eV above that.", "The remaining notes are on the crystal's structure and ground state.", "Another structure of this formula, one from Alexandria in space group Cmmm, lies 66 meV per atom below the crystal."]}, "run_times": {"this_property": ["Our DFT code, r²SCAN+rVV10 single point with density of states, 2 runs (8 atoms, 96 k-points, 728-point k-mesh for the density of states): 27 to 32 s each on 16 vCPUs (AMD EPYC).", "Of these, the runs added for the analysis of the shells (methods run: r²SCAN+rVV10) used 7.2 vCPU-minutes.", "Of these, the runs added for the analysis of the band edges (methods run: r²SCAN+rVV10) used 8.5 vCPU-minutes.", "A calculation may also rest on runs that weren't added for it."]}}